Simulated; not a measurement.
{"formula": "CrWF6", "space_group": "R-3", "property": "magnetic ordering temperature, exchange couplings and magnons", "method": {"name": "r²SCAN+U (U = 1 eV on Cr and 3 eV on W) fit to collinear orders' energies, with a classical Monte Carlo", "program": "The DFT code and UppASD 6.0.2", "known_error": "On oxides and fluorides with a U it was mostly too low, and came within a quarter of the measured ordering temperature for 7 of 9 in our first test but only 1 of 11 in a second, where it gave 0.1 to 2 times the measured one, and it was far too high for a ferromagnetic iodide."}, "notes": ["These values belong to the calculated collinear order, which may well not be the real one, and another order would have others.", "The couplings are from the energies of collinear orders, with the relaxed crystal held. 18 runs were made, in cells of up to 32 atoms. The k-meshes have 30 to 98 points.", "The Curie–Weiss temperature is much rougher than an ordering temperature, and can have the wrong sign where couplings compete.", "A coupling's neighbours are the number of such pairs that an atom of its first site has, on average.", "With the same couplings, quantum spins S would have mean-field and Curie–Weiss temperatures (S + 1)/S times as large as these classical ones.", "With a U the couplings and magnons may still be too strong. Classical spins order too low, which can hide that in the temperature.", "The values leave out spin–orbit coupling.", "The remaining notes are on the crystal's structure and ground state.", "The gap in r²SCAN+U may be too narrow, but a U on Mo or W can also open a gap in a crystal that is really a metal.", "The magnetic orders were compared without spin–orbit coupling, which is strong on W, and can change which is lowest.", "r²SCAN+U can choose the wrong magnetic order, or give one to a crystal that really has none."], "caution": "The crystal's structure or ground state is in some doubt; see the notes after the results.", "values": {"curie_temperature_K": 25, "mean_field_temperature_K": 32, "curie_weiss_temperature_K": -19, "model_keeps_the_order": true, "magnon_bandwidth_meV": 6.2, "mean_spins_with_what_they_induce_μB": {"Cr": 3.0, "W": 3.0}, "chief_couplings": [{"pair": "Cr–W", "distance_Å": 3.74, "neighbours": 6, "spins": "opposed", "J_meV": -1.11}, {"pair": "Cr–W", "distance_Å": 6.29, "neighbours": 6, "spins": "opposed", "J_meV": 0.01}, {"pair": "Cr–Cr", "distance_Å": 5.06, "neighbours": 6, "spins": "parallel", "J_meV": 0.09}, {"pair": "Cr–Cr", "distance_Å": 5.49, "neighbours": 6, "spins": "parallel", "J_meV": 0.05}, {"pair": "Cr–Cr", "distance_Å": 7.47, "neighbours": 6, "spins": "parallel", "J_meV": 0.14}, {"pair": "W–W", "distance_Å": 5.06, "neighbours": 6, "spins": "parallel", "J_meV": 0.19}, {"pair": "W–W", "distance_Å": 5.49, "neighbours": 6, "spins": "parallel", "J_meV": 0.07}, {"pair": "W–W", "distance_Å": 7.47, "neighbours": 6, "spins": "parallel", "J_meV": -0.01}]}, "structure": {"cell": {"a": 5.065, "c": 13.957}, "sites": [["Cr", "3a", 0, 0, 0], ["W", "3b", 0, 0, 0.5], ["F", "18f", 0.0159, 0.3715, 0.7463]], "relaxed_in": "r²SCAN+U (U = 1 eV on Cr and 3 eV on W)", "starting_structure": "a calculated one from the Alexandria database"}, "ground_state": {"method": "r²SCAN+U", "program": "dft", "energy_above_hull_meV_per_atom": 0, "magnetic_order": "ferrimagnetic", "kind_of_order_is_decided_in_this_method": false}, "notes_on_the_results": {"notes": ["They are fitted to E = −Σ J e·e over pairs of unit vectors, so a positive J favours parallel spins. There are 9 couplings, out to 7.5 Å, which take in those of longer bonds. Of the couplings, 1 is too small to tell from none, and taken as none. The fit misses the energies by 0.02 meV per spin, where those energies span 6.6 meV per spin.", "All of one atom's couplings add up to: Cr +8.31, W +8.07 meV. In such a sum each counts as positive where it favours this order. In the model, parallel spins lie 6.6 meV per spin above this order, with the structure held.", "In the model this order is stable against every small turn, so no spiral, canting or other order lies lower.", "The magnons are from linear spin-wave theory without anisotropy, and long waves travel at 1.9 km/s.", "The remaining notes are on the crystal's structure and ground state.", "The magnetic order is undecided, since the lowest states are too close to rank with confidence."]}, "run_times": {"this_property": ["r²SCAN+U single point, 6 runs (spin-polarised): from 7 s (8 atoms, 98 k-points) to 13 s (16 atoms, 49 k-points) on 4 vCPUs (AMD EPYC), summing to 59 s.", "r²SCAN+U single point, 12 runs (spin-polarised): from 6 s (16 atoms, 54 k-points) to 15 s (32 atoms, 30 k-points) on 16 vCPUs (AMD EPYC), summing to 2.1 min.", "UppASD, classical Heisenberg Monte Carlo temperature scan with the model's ground state and spin waves (2 spins and 30 couplings per cell, supercells of some thousands of spins): 16 s on 16 vCPUs (Intel Xeon).", "Together these used 42 vCPU-minutes."]}}